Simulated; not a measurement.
{"formula": "NiSbBO5", "space_group": "C2/c", "property": "electronic permittivity and Born charges", "method": {"name": "HSE06 perturbation theory, with the ions held, on the structure from r²SCAN+U (U = 2.4 eV on Ni), in its magnetic order", "program": "dft", "known_error": "In our tests of HSE06 on 15 magnetic insulators, beside four in which it gave no value or didn't finish, the electronic permittivity was typically 6% from the measured one, and no crystal's mean error was much over 10%, except in two compounds of Eu, whose values were 20 and 51% too high."}, "notes": ["The indices and the reflectance, at normal incidence, hold well below the gap and above the vibrations, and the polarisability is by Clausius and Mossotti's relation. A single permittivity is a mean over directions, and the single index and the reflectance follow from the mean electronic permittivity. The principal indices are listed lowest first, and the birefringence is their spread.", "Tensors have x along a and y in the plane of a and b, and a Born tensor is that of the atom at its site's listed position, with a row for each direction of the field. An element's sites are numbered in the structure's order.", "The values leave out spin–orbit coupling.", "The remaining notes are on the crystal's structure and ground state.", "In our tests on oxides of divalent Mn or Ni, the gap in r²SCAN with a U was mostly too narrow, by up to 1.8 eV.", "r²SCAN+U can choose the wrong magnetic order, or give one to a crystal that really has none."], "caution": "Some of these results are doubtful; see the notes after them.", "values": {"electronic_permittivity": 3.75, "refractive_index": 1.94, "principal_refractive_indices": [1.867, 1.966, 1.977], "birefringence": 0.11, "reflectance_below_the_gap": 0.102, "electronic_polarisability_Å3_per_formula_unit": 9.11, "electronic_permittivity_tensor": [[3.74, 0, 0.21], [0, 3.87, 0], [0.21, 0, 3.66]], "born_charges_e": [{"site": "Ni", "mean": 2.36, "tensor": [[2.43, 0, 0.41], [0, 2.69, 0], [0.49, 0, 1.97]]}, {"site": "Sb", "mean": 4.87, "tensor": [[4.86, -0.1, -0.19], [-0.15, 4.42, 0.27], [0.2, 0.45, 5.34]]}, {"site": "B", "mean": 2.75, "tensor": [[2.57, 0, 0.31], [0, 3.32, 0], [-0.58, 0, 2.36]]}, {"site": "O1", "mean": -2.08, "tensor": [[-1.58, 0, 0.68], [0, -2.12, 0], [0.49, 0, -2.54]]}, {"site": "O2", "mean": -1.98, "tensor": [[-2.12, 0.42, 0.18], [0.49, -2.12, -0.48], [0.22, -0.36, -1.7]]}, {"site": "O3", "mean": -1.97, "tensor": [[-2.02, -0.4, -0.78], [-0.22, -2.03, -0.34], [-0.52, -0.35, -1.87]]}]}, "structure": {"cell": {"a": 6.263, "b": 7.943, "c": 7.098, "beta": 115.38}, "sites": [["Ni", "4e", 0, 0.3529, 0.25], ["Sb", "4a", 0, 0, 0], ["B", "4e", 0, 0.6845, 0.25], ["O", "4e", 0, 0.1056, 0.25], ["O", "8f", 0.1238, 0.2095, 0.6563], ["O", "8f", 0.1633, 0.4361, 0.9086]], "relaxed_in": "r²SCAN+U (U = 2.4 eV on Ni)", "starting_structure": "a calculated one from the Alexandria database"}, "ground_state": {"method": "r²SCAN+U", "program": "dft", "energy_above_hull_meV_per_atom": 137, "magnetic_order": "antiferromagnetic"}, "notes_on_the_results": {"notes": ["The structure's stability wasn't tested in HSE06. In r²SCAN+U a vibration at Γ is imaginary, at 73i cm⁻¹."]}, "run_times": {"this_property": ["HSE06 single point (16 atoms, 18 k-points, spin-polarised): 2.2 min on 16 vCPUs (Intel Xeon).", "HSE06 DFPT permittivity and Born charges with their ground state (16 atoms, 18 k-points, further k-points of its own for the field's response, spin-polarised): 5.8 min on 16 vCPUs (Intel Xeon).", "Together these used 2.2 vCPU-hours."]}}